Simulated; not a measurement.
{"formula": "Na2SrMg(PO4)2", "space_group": "C2/c", "property": "Bader charges", "method": {"name": "r²SCAN, with Bader's analysis of the density", "program": "our DFT code", "known_error": "In our tests on over 100 crystals, our DFT code's and VASP's mean charges of an element differed by 0.01 e in the median, and by about 0.3 e at most, in perchlorates, where our DFT code's match a calculation with all the electrons."}, "notes": ["A Bader charge is not an oxidation state: in a salt it's usually smaller, and in an alloy it also counts how the atoms share the space.", "Our own script averages the atoms' charges, and gives any maximum of the density on a bond between two like atoms of a non-metal or metalloid to those atoms.", "The remaining notes are on the crystal's structure and ground state.", "The gap in r²SCAN is typically 20 to 30% too narrow, by our tests."], "values": {"mean_charges_e": {"Na": 0.89, "Sr": 1.68, "Mg": 1.79, "P": 3.87, "O": -1.63}, "mean_basin_volumes_Å3": {"Na": 8.0, "Sr": 16.4, "Mg": 4.5, "P": 2.7, "O": 14.9}}, "structure": {"cell": {"a": 9.068, "b": 5.297, "c": 13.475, "beta": 89.94}, "sites": [["Na", "8f", 0.1674, 0.4767, 0.4111], ["Sr", "4e", 0, 0.9408, 0.25], ["Mg", "4a", 0, 0, 0], ["P", "8f", 0.1672, 0.4798, 0.1328], ["O", "8f", 0.0711, 0.2464, 0.1093], ["O", "8f", 0.1012, 0.2878, 0.5788], ["O", "8f", 0.1726, 0.4674, 0.7437], ["O", "8f", 0.1764, 0.065, 0.909]], "relaxed_in": "r²SCAN", "starting_structure": "a calculated one from the Open Quantum Materials Database"}, "ground_state": {"method": "r²SCAN", "program": "our DFT code", "energy_above_hull_meV_per_atom": 0, "magnetic_order": "none"}, "run_times": {"this_property": ["Our DFT code, r²SCAN single point with Bader charges (28 atoms, 120 k-points): 18 s on 16 vCPUs (AMD EPYC)."]}}